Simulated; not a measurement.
{"formula": "La2Rh3ZnP4", "space_group": "P-4m2", "property": "orbital make-up of the electronic states", "method": {"name": "r²SCAN, with Löwdin's projections of the states", "program": "our DFT code", "known_error": "In our tests on 61 crystals, our DFT code and VASP agreed within 0.05 eV on a centre and 1 point on a share nine times in ten, but another choice of orbitals often changes a share by 10 to 60% of itself, and typically moves a centre by 0.1 eV, or by 0.3 for an early metal's d and 0.7 for a metal's p."}, "notes": ["Our DFT code projects the states on free atoms' orbitals, made orthogonal by Löwdin's method, and our own script averages over energy, so counts and shares are approximate.", "A shell's centre is the mean energy of the middle 80% of its filled states, over all its element's atoms, and its marks are the means around their 10% and 90% points. Its count includes its share of the bonds, so a formally empty shell has one too.", "In our tests against measurement (in arXiv:1505.05245 and arXiv:2007.11150), r²SCAN put the d states of Zn and Cd 1.6 to 3.2 eV too high.", "Energies are from the Fermi level, and states are counted down to −12 eV, or −17 for La 5d, Zn 3d and P 3p. A shell may have gaps between its marks, so its centre is a mean and needn't be a level. Weight in a distant band can pull a mark far out, and the centre too.", "Densities of states are of both spins, and are converged to about 5%, except beside narrow peaks and in dips. Those at the Fermi level are averaged over about 0.1 eV, so beside a steep edge they take in its tail.", "The rest of the states lies in shells that aren't named, such as most elements' outer s, or in no orbital, as between the atoms. Most metals' empty p shells aren't projected on, so their neighbours' counts and shares take in part of that weight.", "The d shell of La is wide enough to take in part of the neighbours' states, so its weight in the filled states and at the Fermi level can be too high.", "The f shell of La is empty in the free atom, so its count is mixed in from other states, and its weight in the filled states and at the Fermi level depends much on the projection."], "values": {"filled_shells": {"La 5d": {"electrons_per_atom": 2.3, "centre_eV": -3.19, "lower_mark_eV": null, "upper_mark_eV": -0.6}, "La 4f": {"electrons_per_atom": 0.2, "centre_eV": -2.04, "lower_mark_eV": -6.0, "upper_mark_eV": -0.3}, "Rh 4d": {"electrons_per_atom": 8.3, "centre_eV": -3.13, "lower_mark_eV": -5.8, "upper_mark_eV": -1.1}, "Zn 3d": {"electrons_per_atom": 9.9, "centre_eV": -8.01, "lower_mark_eV": -8.1, "upper_mark_eV": -7.7}, "P 3p": {"electrons_per_atom": 3.6, "centre_eV": -4.29, "lower_mark_eV": -6.7, "upper_mark_eV": -1.1}}, "states_at_the_fermi_level_per_eV_per_atom": 0.31, "mean_states_per_eV_per_atom_in_ranges_from_the_fermi_level": {"−1.5 to 0 eV": 0.58, "−0.3 to 0 eV": 0.37, "0 to 0.3 eV": 0.33, "0 to 1.5 eV": 0.32}, "shares_at_the_fermi_level_percent": {"Rh 4d": 36, "P 3p": 28, "La 5d": 18, "La 4f": 5, "the rest": 12}, "states_at_the_fermi_level_per_eV_per_atom_of_its_element": {"La 5d": 0.28, "La 4f": 0.079, "Rh 4d": 0.38, "Zn 3d": 0.011, "P 3p": 0.22}}, "structure": {"cell": {"a": 4.222, "c": 9.682}, "sites": [["La", "2g", 0, 0.5, 0.2586], ["Rh", "1a", 0, 0, 0], ["Rh", "2g", 0, 0.5, 0.6081], ["Zn", "1b", 0.5, 0.5, 0], ["P", "1c", 0.5, 0.5, 0.5], ["P", "1d", 0, 0, 0.5], ["P", "2g", 0, 0.5, 0.8603]], "relaxed_in": "r²SCAN", "starting_structure": "a calculated one from the Alexandria database"}, "ground_state": {"method": "r²SCAN", "program": "our DFT code", "energy_above_hull_meV_per_atom": 42, "magnetic_order": "none"}, "notes_on_the_results": {"notes": ["Part of La 5d lies far down, among the s bands, which pull its lower mark down to −9.6 eV, so that isn't given as a value.", "Within 1.5 eV of the Fermi level the density of states, per eV and atom and averaged over about 0.1 eV, is highest (0.85) at −1.40 eV. Within 1.5 eV of the Fermi level it is lowest (0.22) at +1.00 eV."]}, "run_times": {"this_property": ["Our DFT code, r²SCAN single point with density of states (10 atoms, 324 k-points, 1,792-point k-mesh for the density of states): 30 s on 16 vCPUs (AMD EPYC)."]}}